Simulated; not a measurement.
{"formula": "Ca3YHf2As6", "space_group": "C2/m", "property": "electric field gradients and quadrupole couplings", "method": {"name": "r²SCAN", "program": "dft", "known_error": "In our tests on 74 crystals, 83 quadrupole couplings of various elements lay typically 10% from the measured ones, and within 25% four times in five, though small ones can be far off."}, "notes": ["The gradients are for atoms at rest. Vzz is the tensor's principal value of largest size. A coupling is the size of eQVzz/h, for the isotope's tabulated quadrupole moment Q (Stone, IAEA, INDC(NDS)-0833, 2021). A site's number counts its element's sites in the structure's order.", "Spin–orbit coupling is left out, which can move the gradients at and beside Hf. In our tests it moved some heavy elements' by next to nothing, and Bi's in Bi₂Se₃ by over half."], "caution": "Some of these results are doubtful; see the notes after them.", "structure": {"cell": {"a": 6.944, "b": 12.03, "c": 7.195, "beta": 108.83}, "sites": [["Ca", "2a", 0, 0, 0], ["Ca", "4g", 0, 0.3372, 0], ["Y", "2d", 0, 0.5, 0.5], ["Hf", "4h", 0, 0.1675, 0.5], ["As", "4i", 0.2281, 0, 0.7263], ["As", "8j", 0.2501, 0.1736, 0.2723]], "relaxed_in": "r²SCAN", "starting_structure": "a calculated one from the Alexandria database"}, "values": {"sites": {"Ca1": {"Vzz_1e21_V_per_m2": -1.31, "asymmetry": 0.19, "isotope": "43Ca", "quadrupole_coupling_size_MHz": 1.29, "highest_NQR_line_MHz": 0.276}, "Ca2": {"Vzz_1e21_V_per_m2": 0.71, "asymmetry": 0.09, "isotope": "43Ca", "quadrupole_coupling_size_MHz": 0.697, "highest_NQR_line_MHz": 0.149}, "Y": {"Vzz_1e21_V_per_m2": -0.79, "asymmetry": 0.02}, "Hf": {"Vzz_1e21_V_per_m2": -2.94, "asymmetry": 0.02, "isotope": "177Hf", "quadrupole_coupling_size_MHz": 240, "highest_NQR_line_MHz": 51.4}, "As1": {"Vzz_1e21_V_per_m2": -2.68, "asymmetry": 0.4, "Vzz_axis": "towards a neighbouring Ca", "isotope": "75As", "quadrupole_coupling_size_MHz": 20.1, "highest_NQR_line_MHz": 10.3}, "As2": {"Vzz_1e21_V_per_m2": -2.53, "asymmetry": 0.5, "Vzz_axis": "towards a neighbouring Ca", "isotope": "75As", "quadrupole_coupling_size_MHz": 19.0, "highest_NQR_line_MHz": 9.9}}}, "ground_state": {"method": "r²SCAN", "program": "dft", "energy_above_hull_meV_per_atom": 27, "magnetic_order": "none"}, "notes_on_the_results": {"notes": ["By Löwdin's projections, As1's p orbital along the axis of Vzz holds 1.37 electrons, and the two across it 1.34 each on average; As2's p orbital along the axis of Vzz holds 1.37 electrons, and the two across it 1.34 each on average. These counts move charge from anions to cations, so they compare only between sites with like neighbours, and to about 0.03 electron. In our tests an imbalance of under 0.2 electron followed the gradient poorly.", "At Ca1, Ca2, Y and Hf, a coarser mesh of k-points may change the gradient by up to a quarter, or by 0.04 × 10²¹ V/m² where it is small."]}, "run_times": {"this_property": ["r²SCAN single point with electric field gradients, 2 runs (12 atoms): 20 s (288 k-points) and 33 s (9×9×9 k-mesh) on 16 vCPUs (AMD EPYC).", "r²SCAN single point (12 atoms, 288 k-points): 26 s on 16 vCPUs (AMD EPYC).", "Together these used 21 vCPU-minutes."]}}